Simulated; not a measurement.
{"what": "The passage of one Rh atom through monolayer 1H-MoS₂ with O in place of both S atoms of one column.", "series": ["Metals through monolayer 1H-MoS₂ with O in place of both S atoms of one column (the metal changes)", "Rh through openings in monolayer 1H-MoS₂ (the opening changes)"], "method": "Plane-wave PAW DFT in our DFT code, with a smooth cutoff about 540 eV, Gaussian smearing of 0.01 eV, a dipole correction and a search for lower electronic states at each minimum and top. Structures, and every value that names no other method, are from r²SCAN+rVV10 on Γ alone, at its own lattice constant. The values of HSE06+rVV10, rev-vdW-DF2, RPBE are single points at those structures, and not their own minima or saddles. HSE06's rVV10 has our DFT code's own fitted damping. RPBE has no dispersion. Each value under energies includes the change that r²SCAN+rVV10 gave on a Γ-centred 3×3 k-mesh. The periodic cell is neutral, with one guest, and the sheet free-standing, with no substrate, metal film or field. Energies are static, with no zero-point or thermal terms, and with collinear spin and no spin–orbit coupling.", "search": "The learned potential PET-MAD-S 1.6 proposed the structures: it dropped the atom on up to ten spots of each face (or of one, where they're alike) and put it at 16 random places in the sheet, all within 2.4 Å of the defect's middle, and relaxed 14 ways through, of which 2 had their minima relaxed in DFT. The minima and tops given here were then relaxed in r²SCAN+rVV10, with every atom free and the cell fixed, the tops by a climbing elastic band. The atom was also dropped into the widest channel in r²SCAN+rVV10 itself. The path is the lowest over all those hops, which may be joined through copies by symmetry. Hops that looked far lower than the highest weren't climbed. No path was tried on which the atom stays behind in place of one of the sheet's, so a lower route may exist.", "lab_check": "The barriers are unchecked, as we found no measured one for a metal's passage through a known opening. Against related measurements, mostly on supported sheets or bulk crystals, r²SCAN+rVV10 missed two of our marks. Taking a top under the free atom's energy plus 0.3 eV as passable, it gave 4 of 5 reported outcomes (3 of them inferred with DFT's help), but not the only one that was blocked, Au at bilayer silica. For K on graphene it gave a binding 46% (0.46 eV) stronger, and a height just over 7% lower, than those on graphite, against marks of 25% and 7%. It met our marks on 6 bond lengths in graphene's holes (1.2% off on average; 4 are EXAFS fits of N-doped carbon powders) and on adatoms' sites and magnetism (5 of 6 right, but not Co's site).", "known_errors": "The search can miss a lower path or minimum. A second one, with other random starts and twice the effort, moved 5 of 58 random cases' barriers by over 0.1 eV: one down by 0.4 eV (53%), and four up by 8 to 14%. Another learned potential led DFT to a barrier over 0.1 eV lower in 2 of 27 (by 4 to 5%), and to such a deeper minimum in 1 of 28 (by 7% of its binding). Cells about twice as large moved 10 barriers by 0.05 eV on average (1.5% of their mean, but 45% of the smallest), and their binding energies by up to 7%, though the cases that depend most on the k-mesh weren't among them. In 4 cases VASP, on the same structures, differed by up to 0.02 eV in the barrier (at most 8%) and up to 0.13 eV in the binding energy (29% of that one).", "definitions": "A minimum counts if the guest has pulled none of the sheet's atoms from its place and lies within 3.2 Å of the defect's axis, or else only where no other was found. A landing is the lowest such one that an atom dropped from that side relaxed into, which can lie within the sheet, or at which the proposed paths stopped at over 2.1 Å from the middle on that side, if the way from there has the same top. A barrier is the path's top over that landing, so it leaves out the energy to get away again afterwards. The binding energy is the free atom's and the empty sheet's, less that of the deepest minimum that counts, which needn't lie on the path. A height is over the sheet's middle plane, as that lies about the atom. The solid metal is fcc Rh.", "empty_sheet": {"cell": "Mo27S52O2", "unstrained_lattice_constant_A": 3.172, "faces_are_alike": true, "widest_straight_channel_radius_to_the_nuclei_A": 1.77, "cell_moment_muB": {"r²SCAN+rVV10": 0.0, "HSE06+rVV10": 0.0, "rev-vdW-DF2": 0.0, "RPBE": 0.0}, "highest_filled_and_lowest_empty_level_from_the_upper_vacuum_eV": {"r²SCAN+rVV10": [-6.11, -4.48], "HSE06+rVV10": [-6.43, -4.36]}, "about": "This is the lowest form that was found from starts near the plain cut. One whose atoms have hopped to other sites could be lower.", "largest_move_as_the_opening_relaxed_A": 0.16}, "free_atom_moment_muB": {"r²SCAN+rVV10": 3.0, "HSE06+rVV10": 3.0, "rev-vdW-DF2": 3.0, "RPBE": 3.0}, "energies": {"barrier_from_above_eV": {"r²SCAN+rVV10": 3.28, "HSE06+rVV10": 3.19, "rev-vdW-DF2": 3.09, "RPBE": 3.46}, "binding_energy_eV": {"r²SCAN+rVV10": 2.64, "HSE06+rVV10": 2.33, "rev-vdW-DF2": 2.89, "RPBE": 1.94}, "top_over_the_free_atom_eV": {"r²SCAN+rVV10": 0.64, "HSE06+rVV10": 0.87, "rev-vdW-DF2": 0.2, "RPBE": 1.52}, "deepest_minimum_over_the_solid_metal_eV": {"r²SCAN+rVV10": 3.15}, "top_over_the_solid_metal_eV": {"r²SCAN+rVV10": 6.43}, "deepest_minimum_over_an_adatom_on_the_perfect_sheet_eV": {"r²SCAN+rVV10": 0.34, "HSE06+rVV10": 0.31, "rev-vdW-DF2": 0.4, "RPBE": 0.42}, "top_over_an_adatom_on_the_perfect_sheet_eV": {"r²SCAN+rVV10": 3.62, "HSE06+rVV10": 3.51, "rev-vdW-DF2": 3.49, "RPBE": 3.88}}, "agreement": {"barrier_from_above": "The 4 functionals span 0.37 eV (11% of r²SCAN+rVV10's value), and agree on the sign.", "binding_energy": "The 4 functionals span 0.95 eV (36% of r²SCAN+rVV10's value), and agree on the sign.", "top_over_the_free_atom": "The 4 functionals span 1.32 eV (206% of r²SCAN+rVV10's value), and agree on the sign."}, "rates": {"about": "log₁₀ of the passages a second of an atom at the upper landing, by Arrhenius's law with an assumed, and not calculated, attempt frequency of 10¹³ per second. It leaves out getting away on the far side, and the atom's leaving by easier ways.", "at_100_C": {"r²SCAN+rVV10": -31.3, "HSE06+rVV10": -30.1, "rev-vdW-DF2": -28.7, "RPBE": -33.7, "spread_in_decades": 5.0}, "at_400_C": {"r²SCAN+rVV10": -11.6, "HSE06+rVV10": -10.9, "rev-vdW-DF2": -10.1, "RPBE": -12.9, "spread_in_decades": 2.8}}, "landing_from_above": {"height_A": 2.65, "nearest_neighbours_A": {"O": [2.22], "S": [2.25, 2.25], "Mo": [2.66]}, "guest_hirshfeld_moment_muB": 0.91, "guest_bader_charge_e": 0.38, "largest_move_of_a_sheet_atom_A": 0.17, "cell_moment_muB": {"r²SCAN+rVV10": 1.0, "HSE06+rVV10": 1.0, "rev-vdW-DF2": 1.0, "RPBE": 1.0}, "highest_filled_and_lowest_empty_level_from_the_upper_vacuum_eV": {"r²SCAN+rVV10": [-5.24, -4.59], "HSE06+rVV10": [-5.54, -4.14]}}, "top_of_the_path": {"height_A": 0.44, "nearest_neighbours_A": {"S": [2.24, 2.25, 2.47, 2.53], "Mo": [2.33, 2.58, 2.59]}, "guest_hirshfeld_moment_muB": 0.12, "guest_bader_charge_e": 0.16, "sheet_bonds_opened": ["Mo–S from 2.40 to 3.92 Å", "Mo–S from 2.40 to 3.59 Å"], "sheet_bonds_made": ["Mo–S from 3.86 to 2.65 Å"], "largest_move_of_a_sheet_atom_A": 1.25, "cell_moment_muB": {"r²SCAN+rVV10": 1.0, "HSE06+rVV10": 1.0, "rev-vdW-DF2": 1.0, "RPBE": 1.0}, "highest_filled_and_lowest_empty_level_from_the_upper_vacuum_eV": {"r²SCAN+rVV10": [-5.44, -5.06], "HSE06+rVV10": [-5.82, -4.92]}, "energy_of_bending_the_sheet_alone_eV": 7.05}, "lower_minimum_away_from_the_opening": {"under_the_deepest_that_counts_eV": 0.39, "height_A": 2.71, "from_the_axis_A": 3.66, "nearest_neighbours_A": {"S": [2.24, 2.25, 2.25], "Mo": [2.72]}}, "path": {"about": "From above to below, in r²SCAN+rVV10, without the finer mesh. Energies count from the landing from above, and the images' include the smearing's entropy.", "steps": [{"minimum_eV": 0.0, "height_A": 2.65, "nearest_neighbours_A": {"O": [2.22], "S": [2.25, 2.25], "Mo": [2.66]}}, {"hop": "climbed", "top_eV": 3.2, "images_height_A": [2.65, 3.12, 2.74, 1.94, 1.5, 1.15, 0.44, 0.1, 0.0], "images_eV": [0.0, 0.52, 0.5, 0.76, 1.0, 1.47, 3.2, 3.15, 2.52], "images_cell_moment_muB": [1.0, 1.0, 1.0, 1.0, 1.0, 1.0, 1.0, 1.0, 1.0]}, {"minimum_eV": 2.52, "height_A": 0.0, "nearest_neighbours_A": {"S": [2.24, 2.24, 2.42, 2.42], "Mo": [2.32, 2.61, 2.7, 3.04]}}, {"hop": "a copy of another by symmetry", "top_eV": 3.2, "images_height_A": [-0.0, -0.1, -0.44, -1.15, -1.5, -1.94, -2.74, -3.12, -2.65], "images_eV": [2.52, 3.15, 3.2, 1.47, 1.0, 0.76, 0.5, 0.52, 0.0], "images_cell_moment_muB": [1.0, 1.0, 1.0, 1.0, 1.0, 1.0, 1.0, 1.0, 1.0]}, {"minimum_eV": 0.0, "height_A": -2.65, "nearest_neighbours_A": {"O": [2.22], "S": [2.25, 2.25], "Mo": [2.66]}}], "crosses_this_far_from_the_axis_A": 2.8, "higher_paths_tops_eV": [3.74]}, "structures": {"about": "Cartesian positions in Å, from r²SCAN+rVV10, of the guest and of 24 of the sheet's atoms about its way.", "cell": [[14.276, 8.242, 0.0], [-14.276, 8.242, 0.0], [0.0, 0.0, 17.0]], "empty": ["Mo 3.14 -1.81 0.00", "S 4.74 -2.74 1.56", "Mo 1.46 0.84 0.00", "S 3.10 0.01 1.55", "S 3.10 0.01 -1.55", "Mo -1.46 0.84 0.00", "O 0.00 0.00 1.17", "O 0.00 0.00 -1.17", "S -1.56 2.68 1.55", "S -1.56 2.68 -1.55", "S 1.56 2.68 1.55", "S 1.56 2.68 -1.55", "Mo -1.57 -4.55 0.00", "S 0.00 -5.49 1.56", "S 0.00 -5.49 -1.56", "Mo -3.14 -1.81 0.00", "S -1.54 -2.69 1.55", "S -1.54 -2.69 -1.55", "Mo 1.57 -4.55 0.00", "Mo 0.00 -1.69 0.00", "S 1.54 -2.69 1.55", "S 1.54 -2.69 -1.55", "S -3.10 0.01 1.55", "S -3.10 0.01 -1.55"], "landing_from_above": ["Rh 0.00 -1.65 2.70", "Mo 3.17 -1.82 0.00", "S 4.77 -2.74 1.55", "Mo 1.48 0.85 0.01", "S 3.12 0.02 1.55", "S 3.10 0.02 -1.55", "Mo -1.48 0.85 0.01", "O 0.00 0.02 1.23", "O 0.00 -0.01 -1.12", "S -1.57 2.69 1.55", "S -1.56 2.68 -1.55", "S 1.57 2.69 1.55", "S 1.56 2.68 -1.55", "Mo -1.57 -4.56 0.02", "S 0.00 -5.49 1.57", "S 0.00 -5.48 -1.54", "Mo -3.17 -1.82 0.00", "S -1.67 -2.73 1.65", "S -1.53 -2.69 -1.51", "Mo 1.57 -4.56 0.02", "Mo 0.00 -1.70 0.04", "S 1.67 -2.73 1.65", "S 1.53 -2.69 -1.51", "S -3.12 0.02 1.55", "S -3.10 0.02 -1.55"], "top_of_the_path": ["Rh 0.06 -2.85 0.42", "Mo 3.18 -1.94 0.06", "S 4.80 -2.78 1.63", "Mo 1.47 1.24 -0.19", "S 2.96 0.05 1.44", "S 2.90 -0.12 -1.64", "Mo -1.49 1.03 -0.18", "O 0.07 0.12 0.73", "O -0.02 0.70 -1.62", "S -1.56 2.72 1.50", "S -1.64 2.89 -1.63", "S 1.55 2.83 1.55", "S 1.59 3.01 -1.69", "Mo -1.74 -4.69 0.10", "S -0.05 -5.58 1.67", "S 0.00 -5.56 -1.39", "Mo -3.18 -1.82 0.02", "S -1.76 -2.82 1.72", "S -1.54 -2.78 -1.47", "Mo 1.75 -4.79 0.19", "Mo 0.51 -1.00 -0.91", "S 1.82 -2.95 1.81", "S 1.71 -3.01 -1.49", "S -3.02 0.04 1.48", "S -3.13 0.00 -1.60"]}, "run_times": ["relaxation with r²SCAN+rVV10 in our DFT code (3 atoms): 6 s on 8 vCPUs (AMD EPYC).", "starting structures, relaxed by the learned potential PET-MAD-S 1.6 (81 atoms): 46 s on 4 vCPUs (AMD EPYC).", "r²SCAN+rVV10 relaxations in our DFT code, with searches for lower electronic states, 12 runs (81 to 82 atoms): 117 to 432 s each on 16 vCPUs (AMD EPYC).", "a search for resting places and paths, by the learned potential PET-MAD-S 1.6 (82 atoms): 2,432 s on 8 vCPUs (AMD EPYC).", "r²SCAN+rVV10 climbing elastic band in our DFT code, with a search for lower electronic states at its top, 5 runs (82 atoms): 1,135 to 3,154 s each on 16 vCPUs (AMD EPYC).", "single points in our DFT code, with searches for lower electronic states, by r²SCAN+rVV10, rev-vdW-DF2, RPBE, 4 runs (1 to 82 atoms): 46 to 1,068 s each on 16 vCPUs (AMD EPYC).", "HSE06+rVV10 single point in our DFT code, started from r²SCAN+rVV10's, with searches for lower electronic states, 4 runs (1 to 82 atoms): 14 to 62 s each on one H200.", "single points in our DFT code, with searches for lower electronic states, by r²SCAN+rVV10 (81 atoms): 296 s on 16 vCPUs (AMD EPYC).", "r²SCAN+rVV10 relaxation of the solid metal in our DFT code (1 atoms): 12 s on 8 vCPUs (AMD EPYC)."]}